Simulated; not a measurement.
{"formula": "BaSO4", "space_group": "Pnma", "property": "relaxed structure and ground state", "method": {"name": "PBEsol", "program": "dft", "in_general": "The crystal is relaxed with density functional theory in a plane-wave PAW code, using PBEsol, a GGA functional, with spin. DFT starts from a learned potential's guess (PET-MAD or PET-OMat) where that lies near the starting structure, and from the starting structure too where the guess goes far. A few collinear magnetic orders are tried wherever a moment survives, and the relaxation keeps the starting symmetry unless such an order lowers it. All this is at 0 K, for perfectly ordered crystals, without zero-point energy, spin–orbit coupling, a Hubbard U or long-range dispersion forces."}, "structure": {"cell": {"a": 8.847, "b": 5.419, "c": 7.133}, "sites": [["Ba", "4c", 0.185, 0.25, 0.1566], ["S", "4c", 0.0631, 0.25, 0.6907], ["O", "4c", 0.1856, 0.25, 0.548], ["O", "4c", 0.4108, 0.25, 0.8936], ["O", "8d", 0.0811, 0.0264, 0.8128]], "relaxed_in": "PBEsol", "starting_structure": "a measured one from the Crystallography Open Database", "before_relaxation": {"space_group": "Pnma", "cell": {"a": 8.881, "b": 5.454, "c": 7.157}, "sites": [["Ba", "4c", 0.1845, 0.25, 0.1584], ["S", "4c", 0.0625, 0.25, 0.691], ["O", "4c", 0.1824, 0.25, 0.5501], ["O", "4c", 0.412, 0.25, 0.8927], ["O", "8d", 0.0806, 0.0301, 0.8111]]}}, "values": {"volume_Å3_per_atom": 14.25, "density_g_per_cm3": 4.53, "formation_energy_eV_per_atom": -2.355, "band_gap_eV": 6.2, "least_direct_gap_eV": 6.25, "magnetic_order": "none"}, "measured": ["Measured at 293 K: a = 8.881 Å, b = 5.454 Å and c = 7.157 Å (Paulsen et al., Zeitschrift für Kristallographie - New Crystal Structures, 2023; COD 8107510). The relaxed volume is 1.4% smaller. In the measured cell, the relaxed fractional coordinates put every atom within 0.04 Å of its measured place."], "notes_on_the_results": {"notes": ["Relaxed BaSO₄: space group Pnma, 24 atoms in the primitive cell, 14.25 Å³ per atom, 4.53 g/cm³", "Neighbours: Ba has 12 O at 2.74 to 3.30 Å. S has 4 O (1 at 1.48, 1 at 1.49 and 2 at 1.50 Å). O1 has 1 S at 1.49 Å and 3 Ba (1 at 2.79 and 2 at 3.04 Å). O2 has 1 S at 1.48 Å and 3 Ba (1 at 2.74 and 2 at 3.30 Å). O3 has 1 S at 1.50 Å and 3 Ba (1 at 2.79, 1 at 2.80 and 1 at 2.89 Å). The shortest Ba–S distance is 3.49 Å.", "Formation energy: −2.355 eV per atom, from bcc Ba (space group Im-3m), orthorhombic S₈ (space group Fddd) and O₂ molecules.", "Magnetism: no moments survive from a start with parallel spins.", "Band gap (PBEsol): 6.20 eV, indirect, from a point near k = (0, 0, 0.33) to Γ. At their nearest, the two edges' k-points lie 0.29 Å⁻¹ apart. The least direct gap is 6.25 eV, at Γ. Here k is in the reciprocal axes of the conventional cell."]}, "run_times": {"this_calculation": ["The learned potential PET-MAD, first guess at the structure, which DFT may not use (24 atoms): 11 s on 4 vCPUs (Intel Xeon).", "PBEsol single point, 2 runs (24 atoms): 10 s (120 k-points) and 22 s (36 k-points, spin-polarised) on 4 vCPUs (AMD EPYC).", "PBEsol relaxation (24 atoms, 36 k-points, 8 steps): 43 s on 4 vCPUs (AMD EPYC).", "PBEsol single point with band energies (24 atoms, 36 k-points, bands at 56 k-points): 5 s on 16 vCPUs (AMD EPYC).", "PBEsol single point with band energies, 2 runs (24 atoms, 36 k-points): 8 s (bands at 12 k-points) and 9 s (bands at 13 k-points) on 4 vCPUs (AMD EPYC).", "Together these used 8.2 vCPU-minutes."]}}